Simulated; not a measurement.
{"formula": "CdSnP2", "space_group": "I-42d", "property": "point defect", "of": {"defect": "P vacancy"}, "method": {"name": "DD-RSH-CAM supercell at one k-point, with the atoms held where r²SCAN+rVV10 left them after a search in PBEsol, and corrected for its size", "program": "VASP 6.6.1, with our DFT code for the band gap and the permittivities, and pydefect 0.10.1 for the correction", "known_error": "Seven anion vacancies' levels were 0.2 eV from measured ones on average."}, "notes": ["Charges from +3 to −1 were calculated, in a supercell of 48 atoms whose images lie 11.0 Å apart. There, at one mean-value k-point, away from Γ, VASP relaxed twelve defect structures with PBEsol, and then, with r²SCAN+rVV10, the best at each charge that the defect held. A relaxation stops, often at its first step in the second functional, once it is predicted to gain under 4 meV more in the first or 8 meV in the second, and that gain is counted. One that runs out of steps may have up to 50 meV left. The size correction (after Kumagai and Oba) uses a static permittivity of 13.2 to 13.4 by axis.", "VASP then ran DD-RSH-CAM on three of the defect's structures and on the perfect cell, with the atoms held. Those are the states that were stable in r²SCAN or might become so, and the hybrid hasn't tested any other charge. The valence-band top is the perfect cell's highest level, moved by r²SCAN's step from its k-point to the true top, and the gap of 1.2 eV is DD-RSH-CAM's by our DFT code. These values leave out spin–orbit coupling, which hardly changes the ground state's gap. DD-RSH-CAM's share of exact exchange falls from 100% at short range to 10% at long range, which is the inverse of the crystal's electronic permittivity, and is half way between at 0.4 Å."], "caution": "The crystal's structure or ground state is in some doubt; see the notes after the results.", "structure": {"cell": {"a": 5.91, "c": 11.553}, "sites": [["Cd", "4a", 0, 0, 0], ["Sn", "4b", 0, 0, 0.5], ["P", "8d", 0.2571, 0.25, 0.125]], "relaxed_in": "r²SCAN+rVV10", "starting_structure": "a calculated one from the Materials Project"}, "values": {"host_band_gap_eV": 1.23, "stable_charges": [1, 0, -1], "transition_levels": [{"charges": "+1/0", "above_valence_band_eV": 0.63, "below_conduction_band_eV": 0.6}, {"charges": "0/-1", "above_valence_band_eV": 0.88, "below_conduction_band_eV": 0.35}]}, "ground_state": {"method": "r²SCAN+rVV10", "program": "our DFT code", "energy_above_hull_meV_per_atom": 0, "magnetic_order": "none"}, "notes_on_the_results": {"notes": ["As the Fermi level rises through the gap, the defect's charge goes from +1 to 0, then −1. (+1/0) lies 0.63 eV above the valence-band top and 0.60 eV below the conduction-band bottom. (0/−1) lies 0.88 eV above the valence-band top and 0.35 eV below the conduction-band bottom.", "Counting from the valence-band top, the study from r²SCAN+rVV10's energies, in HSE06's gap of 1.2 eV, has (+1/0) at 0.52 eV; (0/−1) at 0.82 eV. That puts (+1/0) 0.68 eV and (0/−1) 0.38 eV below HSE06's conduction-band bottom.", "At a charge of +1, its 2 nearest Sn (at first 2.52 Å away) move about 0.3 Å inwards, and its 2 nearest Cd (at first 2.56 Å away) move about 0.4 Å outwards. At a charge of 0, with one unpaired electron and 67% of the atoms' spin on two Sn and two P, its 2 nearest Sn (at first 2.52 Å away) move about 0.35 Å inwards, and its 2 nearest Cd (at first 2.56 Å away) move about 0.35 Å outwards. At a charge of −1, its 2 nearest Sn (at first 2.52 Å away) move about 0.4 Å inwards, and its 2 nearest Cd (at first 2.56 Å away) move about 0.2 Å outwards.", "The remaining notes are on the crystal's structure and ground state.", "At its size, the gap in r²SCAN+rVV10 is typically 20 to 40% too narrow, by our tests, and can be under half the real one."]}, "run_times": {"this_property": ["Our DFT code, r²SCAN DFPT permittivity and Born charges with their ground state (8 atoms, 147 k-points, 147-point k-mesh for the density and further k-points of its own for the field's response): 35 s on 16 vCPUs (AMD EPYC).", "Our DFT code, RPA@r²SCAN dielectric matrix at one q-point with its ground state (8 atoms, 4 k-points, 842 empty bands, 150 eV screening cutoff): 15 s on 16 vCPUs (AMD EPYC).", "Our DFT code, DD-RSH-CAM single point (8 atoms, 75 k-points): 38 s on 16 vCPUs (AMD EPYC).", "Our DFT code, r²SCAN single point, 2 runs (8 atoms): 8 s (75 k-points) and 13 s (200 k-points) on 4 vCPUs (AMD EPYC).", "Our DFT code, r²SCAN single point with band energies, 3 runs (8 atoms): from 8 s (5×5×5 k-mesh, bands at 4 k-points) to 20 s (147 k-points, bands at 70 k-points) on 4 vCPUs (AMD EPYC), summing to 37 s.", "Our DFT code, HSE06 single point (8 atoms, 75 k-points): 27 s on 16 vCPUs (AMD EPYC).", "Our DFT code, r²SCAN DFPT Γ-point phonons, permittivity and Born charges with their ground state (8 atoms, 147 k-points, 147-point k-mesh for the density and further k-points of its own for the field's response): 46 s on 16 vCPUs (AMD EPYC).", "pydefect, finite-size charge corrections, 13 runs: 2 to 3 s each on 4 vCPUs (AMD EPYC), summing to 29 s.", "Its runs, timed or not, include those on the perfect crystal, and the semilocal search for the defect's structures."]}}